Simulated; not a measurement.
{"formula": "NaBr", "space_group": "Fm-3m", "property": "the elastic constants, and the bulk, shear and Young's moduli, in HSE06+D3", "method": {"name": "small strains in HSE06, starting from the crystal as relaxed in HSE06+D3", "program": "dft", "run_in": "HSE06+D3", "as_run": ["The DFT code strained the relaxed crystal in HSE06+D3. Its stresses are corrected for a coarse k-mesh by runs of r²SCAN+rVV10."], "in_general": "The crystal is relaxed in HSE06, with D3 dispersion if its ground state is in HSE06+D3 or has layers, chains or molecules, and strained slightly along each independent direction, in its magnetic order. Each cell's atoms are relaxed on a coarse k-mesh, and r²SCAN's change of stress on a fine one corrects for that, except in magnetic, correlated or nearly gapless insulators. The moduli are Hill's means at 0 K. The DFT code relaxes the crystal and each strained cell's atoms, and gives the stresses. Our own scripts combine them and fit the constants."}, "notes": ["The DFT code strained the relaxed crystal in HSE06+D3. Its stresses are corrected for a coarse k-mesh by runs of r²SCAN+rVV10."], "values": {"bulk_modulus_in_HSE06+D3_in_GPa": 25, "shear_modulus_in_HSE06+D3_in_GPa": 15, "Young's_modulus_in_HSE06+D3_in_GPa": 38}, "structure": {"cell": {"a": 5.831}, "sites": [["Na", "4a", 0, 0, 0], ["Br", "4b", 0.5, 0.5, 0.5]], "relaxed_in": "HSE06+D3", "starting_structure": "a measured one from the Crystallography Open Database"}, "notes_on_the_results": {"notes": ["Elastic constants in GPa (atoms relaxed under strains of about 1%): C₁₁ = 57.6, C₁₂ = 9.3, C₄₄ = 10.9.", "A polycrystal, by Hill's mean: bulk modulus 25.4 GPa, shear modulus 15.1 GPa, Young's modulus 37.8 GPa, Poisson's ratio 0.25.", "Held at the hybrid's lattice and not its own, and with its atoms relaxed, r²SCAN+rVV10 gives a bulk modulus of 28.5 GPa and a shear modulus of 15.9 GPa."]}, "run_times": {"this_calculation": ["r²SCAN+rVV10 relaxation in a fixed cell for the elastic constants, 3 runs (2 atoms, 7×7×7 k-mesh, 1 step): 3 to 4 s each on 4 vCPUs (Intel Xeon), summing to 11 s.", "HSE06+D3 relaxation in a fixed cell for the elastic constants, 2 runs (2 atoms, 4×4×4 k-mesh, 1 step): 2 to 7 s each on 16 vCPUs (Intel Xeon).", "r²SCAN+rVV10 single point for the elastic constants, 4 runs (2 atoms): from 2 s (4×4×4 k-mesh) to 2 s (7×7×7 k-mesh) on 4 vCPUs (Intel Xeon), summing to 8 s.", "Together these used 3.7 vCPU-minutes."]}}